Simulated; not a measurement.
{"formula": "CsBi3S5", "space_group": "Pnma", "property": "refractive index and optical absorption", "method": {"name": "r²SCAN with spin–orbit coupling, by independent particles, with the shift that would give HSE06's gap without the coupling, and without excitons, local fields or phonons", "program": "dft", "known_error": "In our tests it missed 15 measured gaps of compounds of Tl, Pb or Bi by 0.4 eV on average, mostly too low, and eight refractive indices were 4% too high."}, "notes": ["Each transition is smeared by 0.1 eV, which limits how well an onset is placed.", "The remaining notes are on the crystal's structure and ground state.", "Without spin–orbit coupling, the gap in r²SCAN+rVV10 of a compound of Pb, Bi or Po can be far wider than the real one, as it is in PbTe and Bi₂Te₃.", "With spin–orbit coupling a gap in r²SCAN+rVV10 is usually too narrow, so it needn't be nearer the real one than the gap without."], "caution": "Some of these results are doubtful; see the notes after them.", "values": {"refractive_index_at_long_wavelengths": 3.21, "electronic_permittivity": 10.3, "refractive_index_at_589_nm": 4.01, "refractive_index_at_589_nm_by_polarisation": {"along a": 3.79, "along b": 4.2, "along c": 4.04}, "birefringence_at_long_wavelengths": 0.168, "birefringence_at_589_nm": 0.415, "abbe_number": null, "onset_of_direct_absorption_at_1_per_μm_eV": 1.67, "onset_above_band_gap_eV": 0.1, "onset_of_direct_absorption_at_10_per_μm_eV": 1.91, "direct_absorption_at_589_nm_per_μm": 16, "efficiency_of_an_ideal_solar_cell_0.5_μm_thick_by_direct_absorption_percent": 27.0}, "structure": {"cell": {"a": 12.115, "b": 4.069, "c": 21.077}, "sites": [["Cs", "4c", 0.0036, 0.25, 0.1093], ["Bi", "4c", 0.1291, 0.25, 0.6462], ["Bi", "4c", 0.1463, 0.25, 0.307], ["Bi", "4c", 0.3326, 0.25, 0.9742], ["S", "4c", 0.0114, 0.25, 0.418], ["S", "4c", 0.225, 0.25, 0.8664], ["S", "4c", 0.2487, 0.25, 0.1909], ["S", "4c", 0.2857, 0.25, 0.5266], ["S", "4c", 0.4884, 0.25, 0.7573]], "relaxed_in": "r²SCAN+rVV10", "starting_structure": "a measured one from the Crystallography Open Database"}, "ground_state": {"method": "r²SCAN+rVV10", "program": "dft", "energy_above_hull_meV_per_atom": 0, "magnetic_order": "none"}, "notes_on_the_results": {"notes": ["Every transition is moved up by 0.30 eV, which without the coupling would make the least direct gap 2.05 eV, as in HSE06. The coupling narrows r²SCAN's least direct gap by 0.38 eV, to 1.37 eV, which the shift makes 1.67 eV. It narrows r²SCAN's band gap by 0.43 eV, and the same change turns the 1.99 eV in HSE06 into 1.57 eV.", "The absorption at 589 nm is rough: near that height above the edge, a sum on this k-mesh without the coupling is up to 30% off the converged absorption. The absorption that is given below without the coupling is the converged one.", "The polarisations' onsets lie close together: their spread, from where one reaches 1 per μm to where all do, is 0.02 eV.", "Up to 9 eV, the mean ε₂, smoothed by 0.1 eV, has a peak of 15 at 3.3 eV.", "Light of 589 nm lies above the direct gap, so the index there is the real part of a complex one, which we haven't tested and which can change fast with the wavelength. The mean index doesn't rise from 656 nm to 486, where it is 4.07 and 4.02, so it has no Abbe number.", "Sunlight (AM1.5G) offers 26.7 mA/cm² above the band gap of 1.57 eV, of which a film 500 nm thick on a mirror, with no reflection at its front, absorbs 23.2 by direct transitions. With only the radiative loss of a perfect absorber with that gap, a film's efficiency would be 27.0%.", "Without the coupling, by the same functional and shift, absorption would reach 1 per μm at 2.19 eV, which is 0.20 eV above its band gap of 1.99 eV; the spread between polarisations would be 0.33 eV; at 589 nm the absorption would be 0.25 per μm and the index 3.56; a film's efficiency would be 17.0%.", "The remaining notes are on the crystal's structure and ground state.", "The ground state's band edges weren't searched for again with spin–orbit coupling, so its gap with that may be too wide."]}, "run_times": {"this_property": ["r²SCAN single point (36 atoms, 10 k-points): 32 s on 4 vCPUs (Intel Xeon).", "r²SCAN single point (36 atoms, 40 k-points): 16 s on 16 vCPUs (AMD EPYC).", "r²SCAN single point with band energies, 2 runs (36 atoms, 10 k-points): 9 s (bands at 15 k-points) and 28 s (bands at 33 k-points) on 16 vCPUs.", "HSE06 single point with band energies (36 atoms, 6 k-points, bands at 9 k-points): 61 s on 32 vCPUs (Intel Xeon).", "r²SCAN+SOC single point with band energies (36 atoms, 10 k-points, with a search for the band edges over many further k-points): 1.9 min on 16 vCPUs (Intel Xeon).", "r²SCAN+SOC single point with independent-particle optics (36 atoms, 24 k-points, 192-point k-mesh for the optics, 702 bands): 43 min on 16 vCPUs (Intel Xeon).", "r²SCAN single point with independent-particle optics (36 atoms, 24 k-points, 192-point k-mesh for the optics, 351 bands): 3.8 min on 16 vCPUs (Intel Xeon).", "r²SCAN single point with independent-particle optics (36 atoms, 20 k-points, 10-point k-mesh for the optics, 351 bands, k·p interpolation between the k-points): 8.4 min on 4 vCPUs (Intel Xeon).", "Together these used 14 vCPU-hours."]}}